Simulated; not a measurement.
{"formula": "Mn2TiO6", "space_group": "P-31m", "property": "infrared spectrum", "method": {"name": "r²SCAN+U (U = 1.7 eV on Mn and 1.4 eV on Ti), from the harmonic vibrations at Γ and the Born charges, with those charges from Berry phases, and with the electronic permittivity in HSE06", "program": "dft", "known_error": "In our tests of r²SCAN on 200 measured infrared and Raman lines of 41 crystals, half of the frequencies were within 1.6% and nine in ten within 7%, soft ones worst, but no intensity was compared with a measurement; none of those tests was on a magnet."}, "notes": ["In our tests HSE06's electronic permittivity was 5% below the measured one in MnO, and 7 to 25% below PBEsol+U's in four oxides.", "By symmetry, the optical modes are 2A1g + 4Eg, seen in Raman spectra alone; 3A2u + 4Eu, seen in infrared spectra alone; and A1u + 2A2g, seen in neither.", "Only a few kinds of bond are examined in naming a mode's motion, so it may also stretch others.", "The lines are at their harmonic, transverse frequencies. Stability away from Γ wasn't calculated. Intensities are areas, averaged over directions and for a mole of the formula as it's written. A relative one has the largest as 100, and is null where symmetry forbids the line. Brackets give the direction of the field that is absorbed. Only the main shares of the kinetic energy are given.", "The remaining notes are on the crystal's structure and ground state.", "In our tests on oxides, the gap in r²SCAN with a U missed measured ones by 0.5 eV on average, and was about as often too wide as too narrow.", "r²SCAN+U can choose the wrong magnetic order, or give one to a crystal that really has none."], "structure": {"cell": {"a": 4.78, "c": 4.326}, "sites": [["Mn", "2c", "1/3", "2/3", 0], ["Ti", "1b", 0, 0, 0.5], ["O", "6k", 0.3402, 0, 0.2388]], "relaxed_in": "r²SCAN+U (U = 1.7 eV on Mn and 1.4 eV on Ti)", "starting_structure": "a calculated one from the Open Quantum Materials Database"}, "values": {"infrared_active_lines": 7, "strongest_line_cm-1": 488, "its_intensity_km_per_mol": 6260, "total_intensity_km_per_mol": 17068, "highest_polar_longitudinal_frequency_cm-1": 797, "lines": [{"frequency_cm-1": 211, "symmetry": "A2u (∥ c)", "relative_intensity": 66, "raman_active": false, "kinetic_energy": "Ti 70%, O 30%", "motion": "stretches Ti–O"}, {"frequency_cm-1": 242, "symmetry": "A2g", "relative_intensity": null, "raman_active": false, "kinetic_energy": "Mn 92%"}, {"frequency_cm-1": 274, "symmetry": "Eu (⊥ c)", "relative_intensity": 61, "raman_active": false, "kinetic_energy": "Ti 77%, O 20%", "motion": "stretches Ti–O"}, {"frequency_cm-1": 329, "symmetry": "Eg", "relative_intensity": null, "raman_active": true, "kinetic_energy": "O 79%, Mn 21%"}, {"frequency_cm-1": 342, "symmetry": "A2u (∥ c)", "relative_intensity": 5, "raman_active": false, "kinetic_energy": "O 96%"}, {"frequency_cm-1": 377, "symmetry": "Eu (⊥ c)", "relative_intensity": 11, "raman_active": false, "kinetic_energy": "O 73%, Mn 23%"}, {"frequency_cm-1": 417, "symmetry": "Eg", "relative_intensity": null, "raman_active": true, "kinetic_energy": "Mn 72%, O 28%"}, {"frequency_cm-1": 475, "symmetry": "A1g", "relative_intensity": null, "raman_active": true, "kinetic_energy": "O 100%"}, {"frequency_cm-1": 482, "symmetry": "A2g", "relative_intensity": null, "raman_active": false, "kinetic_energy": "O 92%", "motion": "stretches Mn–O"}, {"frequency_cm-1": 488, "symmetry": "Eu (⊥ c)", "relative_intensity": 100, "raman_active": false, "kinetic_energy": "O 69%, Mn 30%", "motion": "stretches Mn–O"}, {"frequency_cm-1": 527, "symmetry": "A2u (∥ c)", "relative_intensity": 25, "raman_active": false, "kinetic_energy": "Mn 53%, O 36%", "motion": "stretches Mn–O"}, {"frequency_cm-1": 544, "symmetry": "Eg", "relative_intensity": null, "raman_active": true, "kinetic_energy": "O 99%", "motion": "stretches Mn–O"}, {"frequency_cm-1": 560, "symmetry": "Eg", "relative_intensity": null, "raman_active": true, "kinetic_energy": "O 94%", "motion": "stretches Mn–O and Ti–O"}, {"frequency_cm-1": 572, "symmetry": "Eu (⊥ c)", "relative_intensity": 6, "raman_active": false, "kinetic_energy": "O 100%", "motion": "stretches Mn–O and Ti–O"}, {"frequency_cm-1": 622, "symmetry": "A1u", "relative_intensity": null, "raman_active": false, "kinetic_energy": "O 100%", "motion": "stretches Mn–O"}, {"frequency_cm-1": 753, "symmetry": "A1g", "relative_intensity": null, "raman_active": true, "kinetic_energy": "O 100%", "motion": "stretches Mn–O and Ti–O"}]}, "ground_state": {"method": "r²SCAN+U", "program": "dft", "energy_above_hull_meV_per_atom": 27, "magnetic_order": "antiferromagnetic"}, "notes_on_the_results": {"notes": ["The Born charges, as means over directions and each element's atoms, are 4.76 for Mn, 7.36 for Ti and −2.81 for O. A line's dipole needn't follow from the mean Born charges, since their principal values run from 3.52 to 5.38 for Mn and from −4.62 to −0.92 for O."]}, "run_times": {"this_property": ["r²SCAN+U finite-difference Γ-point phonons with their ground state (18 atoms, 144 k-points, spin-polarised): 3.9 min on 16 vCPUs (Intel Xeon).", "r²SCAN+U single point with Berry-phase polarisation (18 atoms, 144 k-points, spin-polarised): 14 s on 4 vCPUs (AMD EPYC).", "r²SCAN+U single point with Berry-phase polarisation, 6 runs (18 atoms, 144 k-points, spin-polarised): 27 to 70 s each on 16 vCPUs (Intel Xeon), summing to 3.8 min.", "HSE06 single point (18 atoms, 32 k-points, spin-polarised): 29 s on 16 vCPUs (Intel Xeon).", "HSE06 DFPT permittivity and Born charges with their ground state (18 atoms, 32 k-points, further k-points of its own for the field's response, spin-polarised): 2.7 min on 16 vCPUs (AMD EPYC).", "Together these used 2.9 vCPU-hours."]}}